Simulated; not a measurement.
{"formula": "TiNb5", "space_group": "Cmmm", "property": "Bader charges", "method": {"name": "r²SCAN, with Bader's analysis of the density", "program": "our DFT code", "known_error": "In our tests on over 100 crystals, our DFT code's and VASP's mean charges of an element differed by 0.01 e in the median, and by about 0.3 e at most, in perchlorates, where our DFT code's match a calculation with all the electrons."}, "notes": ["Sites are numbered by element in the order of the structure's list, and are given only where an element's atoms differ by 0.05 e or more.", "A Bader charge is not an oxidation state: in a salt it's usually smaller, and in an alloy it also counts how the atoms share the space.", "Our own script averages the atoms' charges, and gives any maximum of the density on a bond between two like atoms of a non-metal or metalloid to those atoms.", "Electrons between the atoms, as in an electride, count as an atom's unless the density has a maximum there."], "structure": {"cell": {"a": 4.658, "b": 13.899, "c": 3.309}, "sites": [["Ti", "2a", 0, 0, 0], ["Nb", "2c", 0.5, 0, 0.5], ["Nb", "4i", 0, 0.3373, 0], ["Nb", "4j", 0, 0.1701, 0.5]], "relaxed_in": "r²SCAN", "starting_structure": "a calculated one from the Alexandria database"}, "values": {"mean_charges_e": {"Ti": 0.89, "Nb": -0.18}, "charges_of_unlike_sites_e": {"Nb1": -0.37, "Nb2": -0.13, "Nb3": -0.13}, "mean_basin_volumes_Å3": {"Ti": 12.3, "Nb": 19.0}}, "ground_state": {"method": "r²SCAN", "program": "our DFT code", "energy_above_hull_meV_per_atom": 20, "magnetic_order": "none"}, "run_times": {"this_property": ["Our DFT code, r²SCAN single point with Bader charges (6 atoms, 864 k-points): 47 s on 4 vCPUs (Intel Xeon)."]}}